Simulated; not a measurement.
{"material": "amorphous Si₀.₇Zn₀.₃O₁.₇ on monolayer WS₂", "family": "amorphous insulators on monolayer channels", "design": {"channel": "WS2", "host": "Si", "guest": "Zn", "share": 0.3, "nitrogen": 0}, "what": "one cell of amorphous Si₀.₇Zn₀.₃O₁.₇", "formula": "Zn13O75Si31", "method": "Quenched from the melt with the learned potential PET-MAD, which also gave the vibrations, and relaxed with its cell in r²SCAN (our DFT code). The gap with vibrations is from one snapshot, so its difference from the gap at rest is noisy. A gap is at Γ. It passes over one filled level for every 20 anions, and up to as many empty ones that are spread over fewer than ten atoms. The optical permittivity is from r²SCAN in VASP.", "check_against_measurements": {"summary": "This method failed its check, against 20 barriers for holes by photoemission on MoS₂ and WS₂ of one or more layers. A change of insulator was 1.31 eV off (root mean square), where 0.5 was allowed and predicting no change gives 1.28. The values were 1.0 eV off, and the worst, one each of TiO₂ and ZnO, 2.5 eV. Three changes of channel on silica were 0.95 eV off, against 0.57. Six conduction edges by internal photoemission were from 0.4 eV too low to 1.4 eV too high. These figures are from before hydrogen was tethered to the anions in the melt. The channel's gap, which the barrier for electrons subtracts, is unchecked, as are the density, the permittivity and the bonds.", "properties": {}}, "caveats": ["By our own rule, a cell is partly crystallised if its cations' strongest Bragg peak is over half a perfect crystal's. Glassy ones have 0.15 to 0.4 of it, and some lie between.", "The hybrid's gaps of these glasses can miss those of real films by about 2 eV either way. Silica's is 9.9 eV against a measured 8.9 (Afanas'ev and Stesmans, 2000)."], "quench_ps": 13.8, "partly_crystallised": false, "density_g_cm3": 2.747, "optical_permittivity_zz": 2.34, "gap_ev": {"r2scan": 4.211, "hse06": 5.492, "dielectric_dependent_pbe0": 8.104, "dielectric_dependent_pbe0_with_vibrations": 7.927}, "cations": {"Si": {"anions_around": 4.0, "median_bond_angstrom": 1.622}, "Zn": {"anions_around": 3.538, "median_bond_angstrom": 1.947}}, "largest_force_left_ev_angstrom": 0.032, "structure_from_learned_potential": {"lattice_angstrom": [[12.328, 0.0, 0.0], [0.0, 12.328, 0.0], [0.0, 0.0, 12.328]], "sites_fractional": [["O", 0.6945, 0.9998, 0.1376], ["Si", 0.1754, 0.2532, 0.534], ["O", 0.9491, 0.2529, 0.7285], ["O", 0.8315, 0.7762, 0.3906], ["Si", 0.2643, 0.9536, 0.1843], ["O", 0.0226, 0.7741, 0.1906], ["Si", 0.8624, 0.3157, 0.8042], ["O", 0.1584, 0.9166, 0.2612], ["O", 0.3218, 0.0521, 0.2468], ["Si", 0.8964, 0.7168, 0.6568], ["O", 0.1662, 0.5216, 0.6867], ["O", 0.0135, 0.9136, 0.8978], ["O", 0.5069, 0.7149, 0.138], ["O", 0.0218, 0.1592, 0.3316], ["O", 0.3898, 0.7848, 0.9765], ["O", 0.1545, 0.079, 0.8885], ["O", 0.0493, 0.7893, 0.4034], ["O", 0.7422, 0.339, 0.751], ["Si", 0.5696, 0.0933, 0.6224], ["Si", 0.0911, 0.9884, 0.8191], ["O", 0.2995, 0.7152, 0.8077], ["O", 0.569, 0.9851, 0.6979], ["O", 0.9287, 0.8155, 0.5746], ["O", 0.343, 0.8504, 0.1753], ["O", 0.3679, 0.4878, 0.6096], ["Si", 0.7048, 0.7737, 0.3554], ["Zn", 0.9668, 0.6328, 0.1405], ["O", 0.4272, 0.6832, 0.4462], ["Si", 0.7985, 0.0672, 0.1848], ["Si", 0.2335, 0.1033, 0.9902], ["O", 0.7436, 0.3685, 0.0533], ["Si", 0.5781, 0.032, 0.0872], ["O", 0.5506, 0.5118, 0.4978], ["Si", 0.0547, 0.2856, 0.3282], ["Zn", 0.0235, 0.014, 0.2826], ["O", 0.5883, 0.0901, 0.9673], ["O", 0.9096, 0.9939, 0.1685], ["Si", 0.3594, 0.6706, 0.9177], ["O", 0.9577, 0.5664, 0.2973], ["Zn", 0.7584, 0.5784, 0.52], ["O", 0.3142, 0.4105, 0.8048], ["O", 0.2752, 0.608, 0.9984], ["O", 0.4479, 0.1185, 0.574], ["Zn", 0.5829, 0.0282, 0.8342], ["O", 0.5395, 0.577, 0.2922], ["Zn", 0.2839, 0.665, 0.4263], ["O", 0.8018, 0.1721, 0.11], ["Si", 0.981, 0.785, 0.8795], ["O", 0.5919, 0.1878, 0.7183], ["Si", 0.6148, 0.3124, 0.7534], ["Si", 0.1089, 0.7906, 0.2867], ["O", 0.8301, 0.4719, 0.4507], ["O", 0.2215, 0.9939, 0.0679], ["O", 0.9952, 0.622, 0.6407], ["O", 0.6419, 0.8846, 0.357], ["Si", 0.2315, 0.297, 0.1408], ["Si", 0.4077, 0.1997, 0.4799], ["O", 0.1775, 0.7311, 0.6388], ["O", 0.1466, 0.3174, 0.2387], ["O", 0.0921, 0.7209, 0.8411], ["O", 0.1144, 0.5551, 0.1414], ["O", 0.1791, 0.902, 0.768], ["Si", 0.273, 0.4351, 0.6865], ["Zn", 0.9395, 0.8683, 0.0902], ["O", 0.0969, 0.1683, 0.5918], ["O", 0.2768, 0.1939, 0.4739], ["O", 0.9547, 0.3171, 0.0719], ["Zn", 0.0495, 0.5027, 0.7939], ["O", 0.5145, 0.9202, 0.072], ["O", 0.9193, 0.431, 0.8349], ["Si", 0.7586, 0.4828, 0.1167], ["Si", 0.4092, 0.1503, 0.2394], ["Si", 0.9338, 0.8395, 0.4458], ["O", 0.9329, 0.7511, 0.995], ["O", 0.6529, 0.1011, 0.5258], ["O", 0.7764, 0.4639, 0.2453], ["O", 0.0125, 0.0451, 0.7331], ["O", 0.548, 0.3276, 0.8699], ["O", 0.8624, 0.5461, 0.0657], ["Si", 0.4801, 0.4294, 0.5707], ["Si", 0.5982, 0.6385, 0.191], ["O", 0.5527, 0.4, 0.6764], ["Si", 0.4396, 0.8152, 0.092], ["Zn", 0.887, 0.1168, 0.427], ["O", 0.1575, 0.5874, 0.4788], ["O", 0.4633, 0.5993, 0.892], ["O", 0.9403, 0.963, 0.4074], ["Zn", 0.9655, 0.4472, 0.9953], ["O", 0.455, 0.1682, 0.3605], ["O", 0.7828, 0.6623, 0.6384], ["O", 0.8851, 0.1262, 0.5742], ["O", 0.4505, 0.3215, 0.5041], ["O", 0.2541, 0.4085, 0.0753], ["O", 0.3564, 0.1253, 0.9563], ["O", 0.1035, 0.496, 0.9403], ["O", 0.9452, 0.3539, 0.3158], ["Si", 0.1216, 0.6179, 0.6], ["Si", 0.1881, 0.519, 0.0387], ["Si", 0.9817, 0.1475, 0.6543], ["Zn", 0.4737, 0.2107, 0.9335], ["O", 0.1858, 0.2032, 0.0615], ["O", 0.6469, 0.6839, 0.4398], ["O", 0.1098, 0.3222, 0.4436], ["O", 0.6469, 0.5535, 0.1048], ["O", 0.7792, 0.0965, 0.3112], ["O", 0.9004, 0.7663, 0.7788], ["O", 0.8349, 0.2414, 0.9098], ["Si", 0.877, 0.4664, 0.3312], ["Si", 0.1903, 0.7707, 0.7652], ["O", 0.6967, 0.7142, 0.237], ["O", 0.2028, 0.7003, 0.2954], ["Si", 0.8381, 0.2745, 0.0387], ["Zn", 0.6714, 0.022, 0.4031], ["Si", 0.5326, 0.6161, 0.4179], ["Zn", 0.1108, 0.5656, 0.3043], ["O", 0.349, 0.2563, 0.1901], ["Zn", 0.451, 0.4558, 0.8582], ["O", 0.5121, 0.1171, 0.1636], ["O", 0.2243, 0.3306, 0.6266]]}, "structure_after_r2scan": {"lattice_angstrom": [[11.744, 0.255, 0.466], [0.255, 12.491, 0.077], [0.466, 0.077, 12.057]], "sites_fractional": [["O", 0.7114, 0.9755, 0.1291], ["Si", 0.1739, 0.273, 0.513], ["O", 0.9722, 0.2654, 0.7347], ["O", 0.8154, 0.8252, 0.3595], ["Si", 0.2641, 0.9616, 0.1862], ["O", 0.0283, 0.7587, 0.1873], ["Si", 0.8742, 0.3304, 0.8106], ["O", 0.1517, 0.9138, 0.2574], ["O", 0.3171, 0.0505, 0.2612], ["Si", 0.8631, 0.7133, 0.6624], ["O", 0.1613, 0.5323, 0.6962], ["O", 0.9942, 0.9212, 0.8837], ["O", 0.5122, 0.7135, 0.1132], ["O", 0.0673, 0.1607, 0.3157], ["O", 0.3992, 0.7886, 0.9502], ["O", 0.1579, 0.0722, 0.8831], ["O", 0.0321, 0.7929, 0.4024], ["O", 0.7582, 0.3561, 0.7443], ["Si", 0.5703, 0.0923, 0.6368], ["Si", 0.0891, 0.9912, 0.8112], ["O", 0.2912, 0.7057, 0.8022], ["O", 0.538, 0.9947, 0.7168], ["O", 0.8729, 0.8059, 0.5673], ["O", 0.3554, 0.8642, 0.1593], ["O", 0.3701, 0.4784, 0.5992], ["Si", 0.6859, 0.7932, 0.3425], ["Zn", 0.9753, 0.6138, 0.1749], ["O", 0.4219, 0.6913, 0.4881], ["Si", 0.7964, 0.0556, 0.1899], ["Si", 0.2502, 0.0998, 0.9697], ["O", 0.751, 0.3611, 0.09], ["Si", 0.6008, 0.0172, 0.0674], ["O", 0.5695, 0.5236, 0.4964], ["Si", 0.064, 0.2859, 0.3064], ["Zn", 0.013, 0.0279, 0.3059], ["O", 0.6138, 0.0813, 0.9515], ["O", 0.9197, 0.9895, 0.1831], ["Si", 0.3624, 0.6708, 0.9084], ["O", 0.9546, 0.5543, 0.3322], ["Zn", 0.75, 0.5355, 0.567], ["O", 0.3049, 0.3972, 0.7975], ["O", 0.2797, 0.6254, 0.0121], ["O", 0.4561, 0.1458, 0.5806], ["Zn", 0.5076, 0.9791, 0.866], ["O", 0.5239, 0.6101, 0.3013], ["Zn", 0.2877, 0.6862, 0.4285], ["O", 0.7923, 0.1571, 0.1082], ["Si", 0.952, 0.7979, 0.8775], ["O", 0.6196, 0.1892, 0.7095], ["Si", 0.6311, 0.313, 0.7431], ["Si", 0.1082, 0.7884, 0.2844], ["O", 0.8257, 0.4362, 0.4808], ["O", 0.2274, 0.0139, 0.0716], ["O", 0.978, 0.6294, 0.6394], ["O", 0.5929, 0.8887, 0.3388], ["Si", 0.2605, 0.2995, 0.1185], ["Si", 0.4272, 0.2136, 0.4722], ["O", 0.1694, 0.7326, 0.6306], ["O", 0.152, 0.3229, 0.2034], ["O", 0.0705, 0.7225, 0.8366], ["O", 0.1369, 0.5435, 0.1743], ["O", 0.1814, 0.8973, 0.7624], ["Si", 0.2645, 0.4341, 0.6812], ["Zn", 0.9239, 0.8567, 0.1115], ["O", 0.0944, 0.181, 0.5617], ["O", 0.2934, 0.221, 0.457], ["O", 0.9682, 0.2813, 0.0671], ["Zn", 0.0484, 0.5397, 0.8287], ["O", 0.5357, 0.9114, 0.0247], ["O", 0.9299, 0.438, 0.8537], ["Si", 0.7647, 0.4767, 0.1435], ["Si", 0.4162, 0.136, 0.239], ["Si", 0.91, 0.8503, 0.4454], ["O", 0.899, 0.7665, 0.9974], ["O", 0.655, 0.0617, 0.5289], ["O", 0.7633, 0.4726, 0.2781], ["O", 0.0246, 0.0564, 0.7191], ["O", 0.5504, 0.3259, 0.8614], ["O", 0.8841, 0.5264, 0.0934], ["Si", 0.495, 0.4299, 0.5561], ["Si", 0.5981, 0.6486, 0.1894], ["O", 0.5681, 0.3937, 0.6584], ["Si", 0.4492, 0.8164, 0.0664], ["Zn", 0.8139, 0.0902, 0.476], ["O", 0.1634, 0.5828, 0.482], ["O", 0.4638, 0.5875, 0.8758], ["O", 0.9315, 0.9763, 0.44], ["Zn", 0.9901, 0.4184, 0.0146], ["O", 0.4785, 0.1512, 0.3561], ["O", 0.7534, 0.6441, 0.6633], ["O", 0.8692, 0.157, 0.5936], ["O", 0.4822, 0.3305, 0.4735], ["O", 0.2947, 0.4155, 0.0638], ["O", 0.3825, 0.0896, 0.9176], ["O", 0.115, 0.5046, 0.9661], ["O", 0.9397, 0.345, 0.3036], ["Si", 0.1132, 0.6196, 0.6026], ["Si", 0.2078, 0.5239, 0.0564], ["Si", 0.9844, 0.1638, 0.6501], ["Zn", 0.5052, 0.1908, 0.9109], ["O", 0.2343, 0.2197, 0.0197], ["O", 0.6495, 0.7048, 0.4394], ["O", 0.1175, 0.3428, 0.4148], ["O", 0.6536, 0.5509, 0.1164], ["O", 0.7549, 0.0855, 0.3164], ["O", 0.8708, 0.7751, 0.7791], ["O", 0.8258, 0.2547, 0.913], ["Si", 0.8715, 0.4526, 0.3543], ["Si", 0.1823, 0.7683, 0.7588], ["O", 0.696, 0.7268, 0.225], ["O", 0.2126, 0.7056, 0.2999], ["Si", 0.8388, 0.2626, 0.0462], ["Zn", 0.6112, 0.027, 0.3832], ["Si", 0.5358, 0.6368, 0.4323], ["Zn", 0.1196, 0.5477, 0.3364], ["O", 0.3675, 0.2457, 0.184], ["Zn", 0.436, 0.4455, 0.8586], ["O", 0.5168, 0.0837, 0.1569], ["O", 0.2033, 0.3463, 0.6141]]}, "run_times": ["r²SCAN and HSE06 on the channel in our DFT code, 2 runs (3 to 12 atoms): 22 to 28 s each on 16 vCPUs (AMD EPYC, Intel Xeon).", "melt, quench and vibrations of the glass with PET-MAD, 6 runs (119 atoms): 2,493 to 3,565 s each on 4 vCPUs (AMD EPYC).", "r²SCAN relaxation of the glass in our DFT code, 6 runs (119 atoms): 314 to 859 s each on 16 vCPUs (AMD EPYC).", "levels of the glass in our DFT code, once with HSE06 and twice with dielectric-dependent PBE0, 6 runs (119 atoms): 268 to 503 s each on 16 vCPUs (AMD EPYC, Intel Xeon).", "melt and quench of the film with PET-MAD, 16 runs (147 atoms): 1,758 to 3,210 s each on 4 vCPUs (AMD EPYC).", "relaxation of the sheet on the film with PET-MAD and D3, 16 runs (183 atoms): 460 to 771 s each on 4 vCPUs (AMD EPYC).", "r²SCAN+rVV10 relaxation of the stack in our DFT code, 16 runs (183 atoms): 66 to 204 s each on 16 vCPUs (AMD EPYC, Intel Xeon)."]}